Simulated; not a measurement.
{"material": "amorphous In₀.₇Hf₀.₃O₁.₆₅ on 4H-SiC", "family": "amorphous insulators on GaN and silicon carbide", "design": {"channel": "4H-SiC", "host": "In", "guest": "Hf", "share": 0.3, "nitrogen": 0}, "what": "one periodic stack of amorphous In₀.₇Hf₀.₃O₁.₆₅ and 4H-SiC(0001), with two interfaces", "formula": "Hf12In28C120H24O78Si120", "method": "Quenched from the melt with the learned potential PET-MAD, and partly relaxed in r²SCAN with the channel's inner planes held. The barriers use this stack's line-up, HSE06 edges for the channel, and dielectric-dependent PBE0 edges for the vibrating glass. The channel is two mirrored halves, whose backs are capped with hydrogen and face each other across a gap.", "check_against_measurements": {"summary": "Barriers for holes were compared with 18 photoemission values from three groups, mostly of simple oxides on GaN. A change of insulator within one group's values was 0.63 eV off, against 1.03 eV for predicting no change, but among the metal oxides alone it was hardly better than predicting no change. Barriers for electrons failed the same check (1.6 eV off, no better than no change), and oxynitrides, the interface's own dipole and the other properties are unchecked.", "properties": {"barrier for holes": {"bar": "missed, with an error in a change of 0.63 eV, where 0.5 was allowed and predicting no change gives 1.03", "least_change_taken_as_resolved": "0.65 eV"}}, "failed": {"barrier for electrons": "an error in a change of 1.63 eV, against a bar of 0.50 and 1.60 for predicting no change"}}, "known_limit": "Against 12 measured cases on GaN and SiC, ten of this method's conduction edges were within about 0.8 eV, as often high as low. MgO's was about 3 eV too low, and that of an oxide of Al and Ti 1.5 eV too high. So a change in the barrier for electrons between insulators was no better than predicting none.", "caveats": ["By our own rule, a cell is partly crystallised if its cations' strongest Bragg peak is over half a perfect crystal's. Glassy ones have 0.15 to 0.4 of it, and some lie between.", "The hybrid's gaps of these glasses can miss those of real films by about 2 eV either way. Silica's is 9.9 eV against a measured 8.9 (Afanas'ev and Stesmans, 2000), and MgO's barriers on GaN are 2.3 eV for holes and 0.1 for electrons, against a measured 1.2 and 2.8 (Supardan and colleagues, 2019)."], "quench_ps": 13.8, "partly_crystallised": false, "strongest_bragg_peak_of_the_cations": 0.202, "barriers_ev": {"electrons": -1.298, "holes": 1.762}, "r2scan_gap_at_one_k_point_ev": 1.545, "largest_force_left_ev_angstrom": 0.224, "structure_from_learned_potential": {"lattice_angstrom": [[9.228, 5.328, 0.0], [-9.228, 5.328, 0.0], [0.0, 0.0, 46.653]], "sites_fractional": [["Si", 0.0002, 0.4998, 0.5889], ["Si", 0.1673, 0.8378, 0.5901], ["Si", 0.0009, 0.003, 0.5881], ["Si", 0.1681, 0.3348, 0.586], ["Si", 0.335, 0.6677, 0.5884], ["Si", 0.3341, 0.1708, 0.5874], ["Si", 0.4994, 0.5007, 0.5877], ["Si", 0.6726, 0.8371, 0.587], ["Si", 0.4956, 0.9984, 0.5873], ["Si", 0.6658, 0.3297, 0.5874], ["Si", 0.8335, 0.6653, 0.587], ["Si", 0.8335, 0.1668, 0.5865], ["C", 0.1679, 0.6696, 0.5757], ["C", 0.3317, 0.002, 0.5743], ["C", 0.1671, 0.1674, 0.5737], ["C", 0.3348, 0.5022, 0.5737], ["C", 0.5013, 0.8337, 0.5746], ["C", 0.5014, 0.3353, 0.5741], ["C", 0.6667, 0.6665, 0.574], ["C", 0.8362, 0.0026, 0.5733], ["C", 0.6651, 0.1641, 0.5739], ["C", 0.8332, 0.4981, 0.5744], ["C", 0.0002, 0.8346, 0.575], ["C", 0.0003, 0.3341, 0.5739], ["Si", 0.1668, 0.6674, 0.5344], ["Si", 0.3326, 0.0001, 0.5338], ["Si", 0.1665, 0.1664, 0.5334], ["Si", 0.3337, 0.5007, 0.5334], ["Si", 0.4999, 0.8332, 0.5338], ["Si", 0.5003, 0.3338, 0.5336], ["Si", 0.6664, 0.6663, 0.5336], ["Si", 0.834, 0.0004, 0.5333], ["Si", 0.6662, 0.1661, 0.5335], ["Si", 0.8334, 0.4996, 0.5338], ["Si", 0.0003, 0.8337, 0.5341], ["Si", 0.9999, 0.3336, 0.5335], ["C", 0.1667, 0.5, 0.5201], ["C", 0.3333, 0.8333, 0.5201], ["C", 0.1667, 1.0, 0.5201], ["C", 0.3333, 0.3333, 0.5201], ["C", 0.5, 0.6667, 0.5201], ["C", 0.5, 0.1667, 0.5201], ["C", 0.6667, 0.5, 0.5201], ["C", 0.8333, 0.8333, 0.5201], ["C", 0.6667, 1.0, 0.5201], ["C", 0.8333, 0.3333, 0.5201], ["C", 0.0, 0.6667, 0.5201], ["C", 0.0, 0.1667, 0.5201], ["Si", 0.1667, 0.5, 0.4795], ["Si", 0.3333, 0.8333, 0.4795], ["Si", 0.1667, 1.0, 0.4795], ["Si", 0.3333, 0.3333, 0.4795], ["Si", 0.5, 0.6667, 0.4795], ["Si", 0.5, 0.1667, 0.4795], ["Si", 0.6667, 0.5, 0.4795], ["Si", 0.8333, 0.8333, 0.4795], ["Si", 0.6667, 1.0, 0.4795], ["Si", 0.8333, 0.3333, 0.4795], ["Si", 0.0, 0.6667, 0.4795], ["Si", 0.0, 0.1667, 0.4795], ["C", 0.1667, 0.6667, 0.4659], ["C", 0.3333, 0.0, 0.4659], ["C", 0.1667, 0.1667, 0.4659], ["C", 0.3333, 0.5, 0.4659], ["C", 0.5, 0.8333, 0.4659], ["C", 0.5, 0.3333, 0.4659], ["C", 0.6667, 0.6667, 0.4659], ["C", 0.8333, 0.0, 0.4659], ["C", 0.6667, 0.1667, 0.4659], ["C", 0.8333, 0.5, 0.4659], ["C", 0.0, 0.8333, 0.4659], ["C", 0.0, 0.3333, 0.4659], ["Si", 0.1667, 0.6667, 0.4255], ["Si", 0.3333, 0.0, 0.4255], ["Si", 0.1667, 0.1667, 0.4255], ["Si", 0.3333, 0.5, 0.4255], ["Si", 0.5, 0.8333, 0.4255], ["Si", 0.5, 0.3333, 0.4255], ["Si", 0.6667, 0.6667, 0.4255], ["Si", 0.8333, 0.0, 0.4255], ["Si", 0.6667, 0.1667, 0.4255], ["Si", 0.8333, 0.5, 0.4255], ["Si", 0.0, 0.8333, 0.4255], ["Si", 0.0, 0.3333, 0.4255], ["C", 1.0, 0.5, 0.4121], ["C", 0.1667, 0.8333, 0.4121], ["C", 0.0, 0.0, 0.4121], ["C", 0.1667, 0.3333, 0.4121], ["C", 0.3333, 0.6667, 0.4121], ["C", 0.3333, 0.1667, 0.4121], ["C", 0.5, 0.5, 0.4121], ["C", 0.6667, 0.8333, 0.4121], ["C", 0.5, 1.0, 0.4121], ["C", 0.6667, 0.3333, 0.4121], ["C", 0.8333, 0.6667, 0.4121], ["C", 0.8333, 0.1667, 0.4121], ["Si", 1.0, 0.5, 0.3715], ["Si", 0.1667, 0.8333, 0.3715], ["Si", 0.0, 0.0, 0.3715], ["Si", 0.1667, 0.3333, 0.3715], ["Si", 0.3333, 0.6667, 0.3715], ["Si", 0.3333, 0.1667, 0.3715], ["Si", 0.5, 0.5, 0.3715], ["Si", 0.6667, 0.8333, 0.3715], ["Si", 0.5, 1.0, 0.3715], ["Si", 0.6667, 0.3333, 0.3715], ["Si", 0.8333, 0.6667, 0.3715], ["Si", 0.8333, 0.1667, 0.3715], ["C", 0.1667, 0.6667, 0.358], ["C", 0.3333, 0.0, 0.358], ["C", 0.1667, 0.1667, 0.358], ["C", 0.3333, 0.5, 0.358], ["C", 0.5, 0.8333, 0.358], ["C", 0.5, 0.3333, 0.358], ["C", 0.6667, 0.6667, 0.358], ["C", 0.8333, 0.0, 0.358], ["C", 0.6667, 0.1667, 0.358], ["C", 0.8333, 0.5, 0.358], ["C", 0.0, 0.8333, 0.358], ["C", 0.0, 0.3333, 0.358], ["H", 0.1667, 0.6667, 0.3351], ["H", 0.3333, 0.0, 0.3351], ["H", 0.1667, 0.1667, 0.3351], ["H", 0.3333, 0.5, 0.3351], ["H", 0.5, 0.8333, 0.3351], ["H", 0.5, 0.3333, 0.3351], ["H", 0.6667, 0.6667, 0.3351], ["H", 0.8333, 0.0, 0.3351], ["H", 0.6667, 0.1667, 0.3351], ["H", 0.8333, 0.5, 0.3351], ["H", 0.0, 0.8333, 0.3351], ["H", 0.0, 0.3333, 0.3351], ["Si", 0.0011, 0.5052, 0.9998], ["Si", 0.1679, 0.8402, 0.0001], ["Si", 0.9977, 0.0038, 0.0002], ["Si", 0.1645, 0.3389, 0.997], ["Si", 0.3336, 0.6713, 0.9999], ["Si", 0.3344, 0.1719, 0.9993], ["Si", 0.4994, 0.5016, 0.9984], ["Si", 0.6652, 0.8335, 0.003], ["Si", 0.5009, 0.0053, 0.0004], ["Si", 0.6666, 0.3384, 0.0002], ["Si", 0.832, 0.6704, 0.0015], ["Si", 0.8307, 0.1691, 0.9995], ["C", 0.1677, 0.672, 0.0133], ["C", 0.3341, 0.0044, 0.0133], ["C", 0.1657, 0.172, 0.012], ["C", 0.3318, 0.5023, 0.0119], ["C", 0.4987, 0.837, 0.0139], ["C", 0.4997, 0.3368, 0.0134], ["C", 0.6648, 0.6663, 0.0145], ["C", 0.8325, 0.0035, 0.014], ["C", 0.6664, 0.1708, 0.0135], ["C", 0.8342, 0.5041, 0.0136], ["C", 0.0001, 0.8378, 0.0137], ["C", 0.9992, 0.3363, 0.0124], ["Si", 0.1669, 0.6676, 0.0538], ["Si", 0.3335, 0.0008, 0.0538], ["Si", 0.1666, 0.1682, 0.0532], ["Si", 0.3326, 0.4997, 0.0531], ["Si", 0.4992, 0.8338, 0.0542], ["Si", 0.4998, 0.334, 0.0537], ["Si", 0.666, 0.6657, 0.0544], ["Si", 0.8337, 0.0011, 0.0542], ["Si", 0.6666, 0.1674, 0.0539], ["Si", 0.8335, 0.5005, 0.054], ["Si", 0.0002, 0.8342, 0.0541], ["Si", 0.0002, 0.3338, 0.0533], ["C", 0.1667, 0.5, 0.0673], ["C", 0.3333, 0.8333, 0.0673], ["C", 0.1667, 1.0, 0.0673], ["C", 0.3333, 0.3333, 0.0673], ["C", 0.5, 0.6667, 0.0673], ["C", 0.5, 0.1667, 0.0673], ["C", 0.6667, 0.5, 0.0673], ["C", 0.8333, 0.8333, 0.0673], ["C", 0.6667, 1.0, 0.0673], ["C", 0.8333, 0.3333, 0.0673], ["C", 0.0, 0.6667, 0.0673], ["C", 0.0, 0.1667, 0.0673], ["Si", 0.1667, 0.5, 0.1079], ["Si", 0.3333, 0.8333, 0.1079], ["Si", 0.1667, 1.0, 0.1079], ["Si", 0.3333, 0.3333, 0.1079], ["Si", 0.5, 0.6667, 0.1079], ["Si", 0.5, 0.1667, 0.1079], ["Si", 0.6667, 0.5, 0.1079], ["Si", 0.8333, 0.8333, 0.1079], ["Si", 0.6667, 1.0, 0.1079], ["Si", 0.8333, 0.3333, 0.1079], ["Si", 0.0, 0.6667, 0.1079], ["Si", 0.0, 0.1667, 0.1079], ["C", 0.1667, 0.6667, 0.1215], ["C", 0.3333, 0.0, 0.1215], ["C", 0.1667, 0.1667, 0.1215], ["C", 0.3333, 0.5, 0.1215], ["C", 0.5, 0.8333, 0.1215], ["C", 0.5, 0.3333, 0.1215], ["C", 0.6667, 0.6667, 0.1215], ["C", 0.8333, 0.0, 0.1215], ["C", 0.6667, 0.1667, 0.1215], ["C", 0.8333, 0.5, 0.1215], ["C", 0.0, 0.8333, 0.1215], ["C", 0.0, 0.3333, 0.1215], ["Si", 0.1667, 0.6667, 0.1619], ["Si", 0.3333, 0.0, 0.1619], ["Si", 0.1667, 0.1667, 0.1619], ["Si", 0.3333, 0.5, 0.1619], ["Si", 0.5, 0.8333, 0.1619], ["Si", 0.5, 0.3333, 0.1619], ["Si", 0.6667, 0.6667, 0.1619], ["Si", 0.8333, 0.0, 0.1619], ["Si", 0.6667, 0.1667, 0.1619], ["Si", 0.8333, 0.5, 0.1619], ["Si", 0.0, 0.8333, 0.1619], ["Si", 0.0, 0.3333, 0.1619], ["C", 1.0, 0.5, 0.1753], ["C", 0.1667, 0.8333, 0.1753], ["C", 0.0, 0.0, 0.1753], ["C", 0.1667, 0.3333, 0.1753], ["C", 0.3333, 0.6667, 0.1753], ["C", 0.3333, 0.1667, 0.1753], ["C", 0.5, 0.5, 0.1753], ["C", 0.6667, 0.8333, 0.1753], ["C", 0.5, 1.0, 0.1753], ["C", 0.6667, 0.3333, 0.1753], ["C", 0.8333, 0.6667, 0.1753], ["C", 0.8333, 0.1667, 0.1753], ["Si", 1.0, 0.5, 0.2159], ["Si", 0.1667, 0.8333, 0.2159], ["Si", 0.0, 0.0, 0.2159], ["Si", 0.1667, 0.3333, 0.2159], ["Si", 0.3333, 0.6667, 0.2159], ["Si", 0.3333, 0.1667, 0.2159], ["Si", 0.5, 0.5, 0.2159], ["Si", 0.6667, 0.8333, 0.2159], ["Si", 0.5, 1.0, 0.2159], ["Si", 0.6667, 0.3333, 0.2159], ["Si", 0.8333, 0.6667, 0.2159], ["Si", 0.8333, 0.1667, 0.2159], ["C", 0.1667, 0.6667, 0.2294], ["C", 0.3333, 0.0, 0.2294], ["C", 0.1667, 0.1667, 0.2294], ["C", 0.3333, 0.5, 0.2294], ["C", 0.5, 0.8333, 0.2294], ["C", 0.5, 0.3333, 0.2294], ["C", 0.6667, 0.6667, 0.2294], ["C", 0.8333, 0.0, 0.2294], ["C", 0.6667, 0.1667, 0.2294], ["C", 0.8333, 0.5, 0.2294], ["C", 0.0, 0.8333, 0.2294], ["C", 0.0, 0.3333, 0.2294], ["H", 0.1667, 0.6667, 0.2523], ["H", 0.3333, 0.0, 0.2523], ["H", 0.1667, 0.1667, 0.2523], ["H", 0.3333, 0.5, 0.2523], ["H", 0.5, 0.8333, 0.2523], ["H", 0.5, 0.3333, 0.2523], ["H", 0.6667, 0.6667, 0.2523], ["H", 0.8333, 0.0, 0.2523], ["H", 0.6667, 0.1667, 0.2523], ["H", 0.8333, 0.5, 0.2523], ["H", 0.0, 0.8333, 0.2523], ["H", 0.0, 0.3333, 0.2523], ["O", 0.244, 0.0241, 0.7371], ["O", 0.8268, 0.2539, 0.91], ["In", 0.672, 0.4811, 0.6482], ["O", 0.1347, 0.1271, 0.8459], ["In", 0.3085, 0.84, 0.8902], ["O", 0.5727, 0.8206, 0.8436], ["O", 0.8374, 0.5268, 0.9172], ["Hf", 0.5997, 0.1264, 0.7832], ["O", 0.9983, 0.4927, 0.6235], ["O", 0.4817, 0.3872, 0.6759], ["In", 0.2396, 0.5345, 0.9311], ["O", 0.4946, 0.4972, 0.6236], ["O", 0.7346, 0.9458, 0.9186], ["O", 0.0148, 0.8058, 0.686], ["In", 0.1924, 0.0462, 0.936], ["O", 0.6232, 0.7598, 0.7262], ["O", 0.1776, 0.9024, 0.8031], ["O", 0.3978, 0.575, 0.6815], ["O", 0.4105, 0.1763, 0.8428], ["Hf", 0.5402, 0.538, 0.7074], ["Hf", 0.6812, 0.2746, 0.7093], ["O", 0.4147, 0.7114, 0.9064], ["O", 0.5365, 0.2738, 0.9117], ["In", 0.6191, 0.4665, 0.933], ["In", 0.9853, 0.1619, 0.7711], ["O", 0.4439, 0.1781, 0.7837], ["Hf", 0.3804, 0.6847, 0.8244], ["O", 0.8426, 0.9314, 0.8651], ["O", 0.3533, 0.7388, 0.7428], ["In", 0.5376, 0.7104, 0.6488], ["O", 0.4702, 0.6412, 0.7891], ["O", 0.1607, 0.8472, 0.9647], ["O", 0.5726, 0.3716, 0.7274], ["O", 0.4647, 0.9113, 0.7878], ["In", 0.9574, 0.499, 0.7667], ["O", 0.0121, 0.5243, 0.965], ["O", 0.5071, 0.0083, 0.9648], ["In", 0.2519, 0.8517, 0.7637], ["O", 0.197, 0.2031, 0.7828], ["O", 0.9361, 0.0457, 0.7335], ["In", 0.9776, 0.6086, 0.7026], ["O", 0.8299, 0.6569, 0.6222], ["O", 0.663, 0.8241, 0.9683], ["O", 0.7551, 0.3703, 0.8645], ["In", 0.6412, 0.1834, 0.9355], ["O", 0.559, 0.8872, 0.6764], ["Hf", 0.0439, 0.9657, 0.8759], ["O", 0.1541, 0.3467, 0.9611], ["O", 0.1368, 0.3331, 0.6728], ["In", 0.1603, 0.5178, 0.6499], ["O", 0.8971, 0.981, 0.6784], ["In", 0.3643, 0.2446, 0.7486], ["In", 0.1372, 0.3258, 0.8571], ["Hf", 0.8463, 0.3592, 0.8276], ["O", 0.6713, 0.3453, 0.9654], ["O", 0.0757, 0.1153, 0.9095], ["O", 0.1745, 0.3371, 0.6211], ["In", 0.2826, 0.531, 0.7639], ["O", 0.7931, 0.3037, 0.7857], ["O", 0.3351, 0.1852, 0.6227], ["Hf", 0.932, 0.4493, 0.8913], ["O", 0.2087, 0.6512, 0.7969], ["O", 0.6934, 0.8465, 0.6216], ["O", 0.987, 0.9996, 0.9647], ["In", 0.5249, 0.8566, 0.9398], ["O", 0.1725, 0.6522, 0.6828], ["O", 0.2121, 0.1167, 0.6739], ["O", 0.0571, 0.6956, 0.7449], ["O", 0.5213, 0.0096, 0.9013], ["In", 0.3171, 0.0161, 0.6515], ["O", 0.3703, 0.4401, 0.736], ["In", 0.744, 0.9823, 0.7069], ["O", 0.7708, 0.0098, 0.7872], ["In", 0.631, 0.788, 0.8833], ["O", 0.7925, 0.1769, 0.6836], ["O", 0.8337, 0.6785, 0.9658], ["O", 0.6593, 0.3143, 0.6225], ["O", 0.3398, 0.1749, 0.9647], ["O", 0.6889, 0.6656, 0.6727], ["Hf", 0.3014, 0.3099, 0.654], ["O", 0.2387, 0.9892, 0.8964], ["Hf", 0.0922, 0.7093, 0.8276], ["O", 0.0286, 0.5084, 0.852], ["Hf", 0.0041, 0.6769, 0.9398], ["O", 0.8267, 0.1642, 0.622], ["O", 0.3426, 0.6627, 0.624], ["In", 0.9664, 0.1986, 0.931], ["O", 0.5038, 0.1318, 0.6781], ["In", 0.549, 0.1831, 0.8719], ["O", 0.2877, 0.7788, 0.8486], ["O", 0.102, 0.3867, 0.8999], ["Hf", 0.2665, 0.1122, 0.8137], ["In", 0.7662, 0.0177, 0.833], ["O", 0.1673, 0.8524, 0.6251], ["O", 0.9803, 0.835, 0.9183], ["In", 0.5828, 0.8302, 0.765], ["In", 0.9634, 0.1605, 0.653], ["O", 0.7849, 0.4499, 0.6801], ["O", 0.9996, 0.0111, 0.6233], ["O", 0.0706, 0.3822, 0.7675], ["O", 0.3166, 0.5034, 0.8439], ["In", 0.8986, 0.8247, 0.6517], ["O", 0.9455, 0.2374, 0.8337], ["O", 0.3426, 0.6845, 0.9644], ["O", 0.9115, 0.5581, 0.8074], ["O", 0.501, 0.5039, 0.9638], ["O", 0.6567, 0.1414, 0.8292], ["In", 0.3777, 0.7475, 0.6998], ["In", 0.0728, 0.9936, 0.7094], ["O", 0.0253, 0.7934, 0.857], ["O", 0.6667, 0.6666, 0.9141], ["O", 0.8189, 0.1642, 0.9645], ["O", 0.4806, 0.9948, 0.6224], ["In", 0.6504, 0.1284, 0.6489], ["Hf", 0.8141, 0.8351, 0.9386], ["O", 0.1277, 0.6473, 0.9108], ["O", 0.6354, 0.1064, 0.7396], ["O", 0.8699, 0.4143, 0.7274]]}, "structure_after_r2scan": {"lattice_angstrom": [[9.228, 5.328, 0.0], [-9.228, 5.328, 0.0], [0.0, 0.0, 46.653]], "sites_fractional": [["Si", 0.999, 0.4984, 0.5883], ["Si", 0.1663, 0.8346, 0.5891], ["Si", 0.0004, 0.0018, 0.5872], ["Si", 0.1707, 0.3335, 0.5858], ["Si", 0.3349, 0.6651, 0.5887], ["Si", 0.3337, 0.1682, 0.5872], ["Si", 0.5001, 0.4984, 0.5874], ["Si", 0.6704, 0.8352, 0.5878], ["Si", 0.4988, 0.9984, 0.5876], ["Si", 0.6654, 0.3293, 0.586], ["Si", 0.8311, 0.6628, 0.5868], ["Si", 0.8355, 0.1666, 0.5866], ["C", 0.1677, 0.6678, 0.5756], ["C", 0.3326, 0.9998, 0.5747], ["C", 0.1674, 0.1657, 0.5734], ["C", 0.3357, 0.5012, 0.5735], ["C", 0.5005, 0.8325, 0.5749], ["C", 0.5001, 0.3329, 0.5736], ["C", 0.6663, 0.6659, 0.5741], ["C", 0.8348, 0.0008, 0.5736], ["C", 0.6669, 0.1638, 0.5737], ["C", 0.8328, 0.4977, 0.5738], ["C", 0.9992, 0.8324, 0.5749], ["C", 0.002, 0.3335, 0.5739], ["Si", 0.1671, 0.6671, 0.5343], ["Si", 0.3328, 0.9996, 0.5338], ["Si", 0.1667, 0.1663, 0.5332], ["Si", 0.3341, 0.5007, 0.5334], ["Si", 0.4998, 0.8329, 0.534], ["Si", 0.4998, 0.3334, 0.5333], ["Si", 0.6662, 0.6663, 0.5336], ["Si", 0.8335, 0.0001, 0.5334], ["Si", 0.6666, 0.1657, 0.5333], ["Si", 0.8333, 0.4996, 0.5335], ["Si", 0.9999, 0.8331, 0.5338], ["Si", 0.0003, 0.3335, 0.5335], ["C", 0.1667, 0.5, 0.5201], ["C", 0.3333, 0.8333, 0.5201], ["C", 0.1667, 1.0, 0.5201], ["C", 0.3333, 0.3333, 0.5201], ["C", 0.5, 0.6667, 0.5201], ["C", 0.5, 0.1667, 0.5201], ["C", 0.6667, 0.5, 0.5201], ["C", 0.8333, 0.8333, 0.5201], ["C", 0.6667, 1.0, 0.5201], ["C", 0.8333, 0.3333, 0.5201], ["C", 0.0, 0.6667, 0.5201], ["C", 0.0, 0.1667, 0.5201], ["Si", 0.1667, 0.5, 0.4795], ["Si", 0.3333, 0.8333, 0.4795], ["Si", 0.1667, 1.0, 0.4795], ["Si", 0.3333, 0.3333, 0.4795], ["Si", 0.5, 0.6667, 0.4795], ["Si", 0.5, 0.1667, 0.4795], ["Si", 0.6667, 0.5, 0.4795], ["Si", 0.8333, 0.8333, 0.4795], ["Si", 0.6667, 1.0, 0.4795], ["Si", 0.8333, 0.3333, 0.4795], ["Si", 0.0, 0.6667, 0.4795], ["Si", 0.0, 0.1667, 0.4795], ["C", 0.1667, 0.6667, 0.4659], ["C", 0.3333, 0.0, 0.4659], ["C", 0.1667, 0.1667, 0.4659], ["C", 0.3333, 0.5, 0.4659], ["C", 0.5, 0.8333, 0.4659], ["C", 0.5, 0.3333, 0.4659], ["C", 0.6667, 0.6667, 0.4659], ["C", 0.8333, 0.0, 0.4659], ["C", 0.6667, 0.1667, 0.4659], ["C", 0.8333, 0.5, 0.4659], ["C", 0.0, 0.8333, 0.4659], ["C", 0.0, 0.3333, 0.4659], ["Si", 0.1667, 0.6667, 0.4255], ["Si", 0.3333, 0.0, 0.4255], ["Si", 0.1667, 0.1667, 0.4255], ["Si", 0.3333, 0.5, 0.4255], ["Si", 0.5, 0.8333, 0.4255], ["Si", 0.5, 0.3333, 0.4255], ["Si", 0.6667, 0.6667, 0.4255], ["Si", 0.8333, 0.0, 0.4255], ["Si", 0.6667, 0.1667, 0.4255], ["Si", 0.8333, 0.5, 0.4255], ["Si", 0.0, 0.8333, 0.4255], ["Si", 0.0, 0.3333, 0.4255], ["C", 1.0, 0.5, 0.4121], ["C", 0.1667, 0.8333, 0.4121], ["C", 0.0, 0.0, 0.4121], ["C", 0.1667, 0.3333, 0.4121], ["C", 0.3333, 0.6667, 0.4121], ["C", 0.3333, 0.1667, 0.4121], ["C", 0.5, 0.5, 0.4121], ["C", 0.6667, 0.8333, 0.4121], ["C", 0.5, 1.0, 0.4121], ["C", 0.6667, 0.3333, 0.4121], ["C", 0.8333, 0.6667, 0.4121], ["C", 0.8333, 0.1667, 0.4121], ["Si", 1.0, 0.5, 0.3715], ["Si", 0.1667, 0.8333, 0.3715], ["Si", 0.0, 0.0, 0.3715], ["Si", 0.1667, 0.3333, 0.3715], ["Si", 0.3333, 0.6667, 0.3715], ["Si", 0.3333, 0.1667, 0.3715], ["Si", 0.5, 0.5, 0.3715], ["Si", 0.6667, 0.8333, 0.3715], ["Si", 0.5, 1.0, 0.3715], ["Si", 0.6667, 0.3333, 0.3715], ["Si", 0.8333, 0.6667, 0.3715], ["Si", 0.8333, 0.1667, 0.3715], ["C", 0.1667, 0.6667, 0.358], ["C", 0.3333, 0.0, 0.358], ["C", 0.1667, 0.1667, 0.358], ["C", 0.3333, 0.5, 0.358], ["C", 0.5, 0.8333, 0.358], ["C", 0.5, 0.3333, 0.358], ["C", 0.6667, 0.6667, 0.358], ["C", 0.8333, 0.0, 0.358], ["C", 0.6667, 0.1667, 0.358], ["C", 0.8333, 0.5, 0.358], ["C", 0.0, 0.8333, 0.358], ["C", 0.0, 0.3333, 0.358], ["H", 0.1667, 0.6667, 0.3351], ["H", 0.3333, 0.0, 0.3351], ["H", 0.1667, 0.1667, 0.3351], ["H", 0.3333, 0.5, 0.3351], ["H", 0.5, 0.8333, 0.3351], ["H", 0.5, 0.3333, 0.3351], ["H", 0.6667, 0.6667, 0.3351], ["H", 0.8333, 0.0, 0.3351], ["H", 0.6667, 0.1667, 0.3351], ["H", 0.8333, 0.5, 0.3351], ["H", 0.0, 0.8333, 0.3351], ["H", 0.0, 0.3333, 0.3351], ["Si", 0.9999, 0.5009, 0.0006], ["Si", 0.1662, 0.8359, 0.9998], ["Si", 0.9967, 0.0007, 0.9996], ["Si", 0.1636, 0.3343, 0.9978], ["Si", 0.3327, 0.6682, 0.0], ["Si", 0.3329, 0.168, 0.9988], ["Si", 0.4977, 0.498, 0.9984], ["Si", 0.6641, 0.8305, 0.003], ["Si", 0.4999, 0.0012, 0.0005], ["Si", 0.6657, 0.3344, 0.0007], ["Si", 0.831, 0.6655, 0.0018], ["Si", 0.8299, 0.1656, 0.9999], ["C", 0.1668, 0.669, 0.0134], ["C", 0.3328, 0.0011, 0.0129], ["C", 0.1647, 0.1678, 0.012], ["C", 0.3311, 0.4996, 0.0121], ["C", 0.498, 0.8338, 0.014], ["C", 0.4983, 0.3333, 0.0132], ["C", 0.6639, 0.6633, 0.0143], ["C", 0.832, 0.0003, 0.0138], ["C", 0.6654, 0.1673, 0.0136], ["C", 0.833, 0.5002, 0.014], ["C", 0.999, 0.8349, 0.0133], ["C", 0.9983, 0.3327, 0.0128], ["Si", 0.1669, 0.6673, 0.0539], ["Si", 0.3333, 0.0002, 0.0537], ["Si", 0.1663, 0.1671, 0.0532], ["Si", 0.3326, 0.4994, 0.0532], ["Si", 0.4991, 0.8333, 0.0543], ["Si", 0.4994, 0.3333, 0.0536], ["Si", 0.6658, 0.6651, 0.0543], ["Si", 0.8338, 0.0005, 0.0542], ["Si", 0.6664, 0.1668, 0.054], ["Si", 0.8332, 0.4999, 0.0542], ["Si", 0.0, 0.834, 0.0539], ["Si", 0.9999, 0.3331, 0.0536], ["C", 0.1667, 0.5, 0.0673], ["C", 0.3333, 0.8333, 0.0673], ["C", 0.1667, 1.0, 0.0673], ["C", 0.3333, 0.3333, 0.0673], ["C", 0.5, 0.6667, 0.0673], ["C", 0.5, 0.1667, 0.0673], ["C", 0.6667, 0.5, 0.0673], ["C", 0.8333, 0.8333, 0.0673], ["C", 0.6667, 1.0, 0.0673], ["C", 0.8333, 0.3333, 0.0673], ["C", 0.0, 0.6667, 0.0673], ["C", 0.0, 0.1667, 0.0673], ["Si", 0.1667, 0.5, 0.1079], ["Si", 0.3333, 0.8333, 0.1079], ["Si", 0.1667, 1.0, 0.1079], ["Si", 0.3333, 0.3333, 0.1079], ["Si", 0.5, 0.6667, 0.1079], ["Si", 0.5, 0.1667, 0.1079], ["Si", 0.6667, 0.5, 0.1079], ["Si", 0.8333, 0.8333, 0.1079], ["Si", 0.6667, 1.0, 0.1079], ["Si", 0.8333, 0.3333, 0.1079], ["Si", 0.0, 0.6667, 0.1079], ["Si", 0.0, 0.1667, 0.1079], ["C", 0.1667, 0.6667, 0.1215], ["C", 0.3333, 0.0, 0.1215], ["C", 0.1667, 0.1667, 0.1215], ["C", 0.3333, 0.5, 0.1215], ["C", 0.5, 0.8333, 0.1215], ["C", 0.5, 0.3333, 0.1215], ["C", 0.6667, 0.6667, 0.1215], ["C", 0.8333, 0.0, 0.1215], ["C", 0.6667, 0.1667, 0.1215], ["C", 0.8333, 0.5, 0.1215], ["C", 0.0, 0.8333, 0.1215], ["C", 0.0, 0.3333, 0.1215], ["Si", 0.1667, 0.6667, 0.1619], ["Si", 0.3333, 0.0, 0.1619], ["Si", 0.1667, 0.1667, 0.1619], ["Si", 0.3333, 0.5, 0.1619], ["Si", 0.5, 0.8333, 0.1619], ["Si", 0.5, 0.3333, 0.1619], ["Si", 0.6667, 0.6667, 0.1619], ["Si", 0.8333, 0.0, 0.1619], ["Si", 0.6667, 0.1667, 0.1619], ["Si", 0.8333, 0.5, 0.1619], ["Si", 0.0, 0.8333, 0.1619], ["Si", 0.0, 0.3333, 0.1619], ["C", 1.0, 0.5, 0.1753], ["C", 0.1667, 0.8333, 0.1753], ["C", 0.0, 0.0, 0.1753], ["C", 0.1667, 0.3333, 0.1753], ["C", 0.3333, 0.6667, 0.1753], ["C", 0.3333, 0.1667, 0.1753], ["C", 0.5, 0.5, 0.1753], ["C", 0.6667, 0.8333, 0.1753], ["C", 0.5, 1.0, 0.1753], ["C", 0.6667, 0.3333, 0.1753], ["C", 0.8333, 0.6667, 0.1753], ["C", 0.8333, 0.1667, 0.1753], ["Si", 1.0, 0.5, 0.2159], ["Si", 0.1667, 0.8333, 0.2159], ["Si", 0.0, 0.0, 0.2159], ["Si", 0.1667, 0.3333, 0.2159], ["Si", 0.3333, 0.6667, 0.2159], ["Si", 0.3333, 0.1667, 0.2159], ["Si", 0.5, 0.5, 0.2159], ["Si", 0.6667, 0.8333, 0.2159], ["Si", 0.5, 1.0, 0.2159], ["Si", 0.6667, 0.3333, 0.2159], ["Si", 0.8333, 0.6667, 0.2159], ["Si", 0.8333, 0.1667, 0.2159], ["C", 0.1667, 0.6667, 0.2294], ["C", 0.3333, 0.0, 0.2294], ["C", 0.1667, 0.1667, 0.2294], ["C", 0.3333, 0.5, 0.2294], ["C", 0.5, 0.8333, 0.2294], ["C", 0.5, 0.3333, 0.2294], ["C", 0.6667, 0.6667, 0.2294], ["C", 0.8333, 0.0, 0.2294], ["C", 0.6667, 0.1667, 0.2294], ["C", 0.8333, 0.5, 0.2294], ["C", 0.0, 0.8333, 0.2294], ["C", 0.0, 0.3333, 0.2294], ["H", 0.1667, 0.6667, 0.2523], ["H", 0.3333, 0.0, 0.2523], ["H", 0.1667, 0.1667, 0.2523], ["H", 0.3333, 0.5, 0.2523], ["H", 0.5, 0.8333, 0.2523], ["H", 0.5, 0.3333, 0.2523], ["H", 0.6667, 0.6667, 0.2523], ["H", 0.8333, 0.0, 0.2523], ["H", 0.6667, 0.1667, 0.2523], ["H", 0.8333, 0.5, 0.2523], ["H", 0.0, 0.8333, 0.2523], ["H", 0.0, 0.3333, 0.2523], ["O", 0.24, 0.9807, 0.7362], ["O", 0.825, 0.2307, 0.9104], ["In", 0.6757, 0.4735, 0.6493], ["O", 0.1259, 0.0744, 0.8454], ["In", 0.3044, 0.8131, 0.8892], ["O", 0.5664, 0.7714, 0.8434], ["O", 0.8357, 0.5089, 0.9172], ["Hf", 0.5872, 0.0863, 0.7858], ["O", 0.9936, 0.493, 0.6229], ["O", 0.4752, 0.3442, 0.6744], ["In", 0.2434, 0.5205, 0.9328], ["O", 0.5003, 0.4925, 0.6232], ["O", 0.7322, 0.9254, 0.9176], ["O", 0.0124, 0.7609, 0.6865], ["In", 0.1939, 0.032, 0.9354], ["O", 0.6085, 0.7048, 0.7288], ["O", 0.1709, 0.8527, 0.8017], ["O", 0.3765, 0.5134, 0.6787], ["O", 0.394, 0.0981, 0.8434], ["Hf", 0.5262, 0.4877, 0.7072], ["Hf", 0.6625, 0.2199, 0.7108], ["O", 0.4143, 0.6887, 0.9071], ["O", 0.5344, 0.253, 0.912], ["In", 0.611, 0.4452, 0.9339], ["In", 0.9714, 0.109, 0.7696], ["O", 0.4374, 0.1469, 0.7856], ["Hf", 0.3682, 0.6174, 0.8287], ["O", 0.8353, 0.8841, 0.8652], ["O", 0.3375, 0.6782, 0.7445], ["In", 0.5346, 0.6833, 0.6485], ["O", 0.4587, 0.5877, 0.7919], ["O", 0.1566, 0.8383, 0.9642], ["O", 0.56, 0.3273, 0.7268], ["O", 0.4526, 0.8712, 0.7858], ["In", 0.9447, 0.4484, 0.7665], ["O", 0.0087, 0.5154, 0.9657], ["O", 0.5067, 0.0009, 0.9648], ["In", 0.2463, 0.8075, 0.7618], ["O", 0.1811, 0.149, 0.7823], ["O", 0.9203, 0.9891, 0.7324], ["In", 0.9625, 0.5581, 0.7016], ["O", 0.8263, 0.6524, 0.6223], ["O", 0.6615, 0.8202, 0.9682], ["O", 0.7514, 0.3371, 0.8645], ["In", 0.6479, 0.1741, 0.9371], ["O", 0.5323, 0.8239, 0.6806], ["Hf", 0.0351, 0.9184, 0.876], ["O", 0.1531, 0.3365, 0.9619], ["O", 0.1118, 0.2917, 0.6717], ["In", 0.148, 0.4845, 0.6469], ["O", 0.8942, 0.9294, 0.6766], ["In", 0.3545, 0.1998, 0.7493], ["In", 0.1278, 0.2616, 0.8653], ["Hf", 0.8473, 0.3155, 0.8293], ["O", 0.671, 0.3377, 0.9657], ["O", 0.085, 0.1106, 0.9051], ["O", 0.1851, 0.3358, 0.6207], ["In", 0.2699, 0.4753, 0.7666], ["O", 0.7881, 0.2567, 0.7875], ["O", 0.3323, 0.1753, 0.6226], ["Hf", 0.9308, 0.4268, 0.8922], ["O", 0.2045, 0.5893, 0.8005], ["O", 0.6835, 0.8419, 0.6225], ["O", 0.9859, 0.9967, 0.9634], ["In", 0.5216, 0.8474, 0.9393], ["O", 0.155, 0.5988, 0.6827], ["O", 0.2023, 0.0803, 0.6733], ["O", 0.0512, 0.6467, 0.7446], ["O", 0.5135, 0.9831, 0.9027], ["In", 0.3335, 0.011, 0.6505], ["O", 0.3529, 0.3906, 0.736], ["In", 0.7288, 0.9061, 0.704], ["O", 0.7621, 0.9602, 0.788], ["In", 0.6243, 0.7569, 0.8843], ["O", 0.7729, 0.1153, 0.6844], ["O", 0.8323, 0.6671, 0.966], ["O", 0.6572, 0.3157, 0.621], ["O", 0.3359, 0.1702, 0.964], ["O", 0.6731, 0.6291, 0.6769], ["Hf", 0.2889, 0.2877, 0.6552], ["O", 0.2325, 0.9588, 0.8971], ["Hf", 0.0924, 0.6639, 0.8273], ["O", 0.0243, 0.4734, 0.853], ["Hf", 0.0017, 0.6613, 0.9398], ["O", 0.835, 0.1678, 0.6222], ["O", 0.3381, 0.6536, 0.6242], ["In", 0.9704, 0.1806, 0.9325], ["O", 0.5071, 0.103, 0.6788], ["In", 0.5475, 0.1553, 0.8731], ["O", 0.2863, 0.7316, 0.8493], ["O", 0.0988, 0.37, 0.9032], ["Hf", 0.2547, 0.06, 0.8139], ["In", 0.762, 0.9749, 0.8336], ["O", 0.1621, 0.8485, 0.625], ["O", 0.975, 0.8229, 0.9186], ["In", 0.5679, 0.7767, 0.7674], ["In", 0.9357, 0.1141, 0.6548], ["O", 0.7742, 0.3901, 0.6764], ["O", 0.0026, 0.0074, 0.6224], ["O", 0.0555, 0.329, 0.7659], ["O", 0.3055, 0.439, 0.8493], ["In", 0.9643, 0.8241, 0.6477], ["O", 0.9412, 0.1941, 0.8396], ["O", 0.3404, 0.68, 0.9645], ["O", 0.9116, 0.514, 0.8073], ["O", 0.4962, 0.4963, 0.9636], ["O", 0.6539, 0.0991, 0.8308], ["In", 0.351, 0.673, 0.7015], ["In", 0.0675, 0.9506, 0.7091], ["O", 0.0312, 0.7535, 0.8576], ["O", 0.6658, 0.6436, 0.915], ["O", 0.8195, 0.1577, 0.9648], ["O", 0.4943, 0.0034, 0.623], ["In", 0.6722, 0.1623, 0.6482], ["Hf", 0.8054, 0.8153, 0.9395], ["O", 0.1257, 0.6292, 0.9116], ["O", 0.6135, 0.0773, 0.7427], ["O", 0.8515, 0.3737, 0.7272]]}, "definitions": "The barrier for holes is the channel's valence edge less the insulator's, and that for electrons is the insulator's conduction edge less the channel's. By our own rule, the glass's valence edge passes over one filled level for every 20 anions, which in oxides usually puts it 0.2 to 0.7 eV under the highest, and with nitrogen can put it further. Its conduction edge passes over up to as many empty levels that are spread over fewer than ten atoms.", "run_times": ["r²SCAN and HSE06 on the channel's crystal (8 atoms): 8 s on 16 vCPUs (Intel Xeon).", "melt, quench and vibrations of the glass with PET-MAD, 6 runs (106 atoms): 1,119 to 2,034 s each on 4 vCPUs (AMD EPYC, Intel Xeon).", "r²SCAN relaxation of the glass in the DFT code, 6 runs (106 atoms): 276 to 663 s each on 16 vCPUs (AMD EPYC, Intel Xeon).", "levels of the glass in the DFT code, once with HSE06 and twice with dielectric-dependent PBE0, 6 runs (106 atoms): 383 to 657 s each on 16 vCPUs (AMD EPYC, Intel Xeon).", "melt and quench of the insulator on the channel with PET-MAD, 10 runs (286 atoms): 1,077 to 3,033 s each on 16 vCPUs (AMD EPYC).", "r²SCAN relaxation of the stack in the DFT code, 10 runs (382 atoms): 238 to 387 s each on 16 vCPUs (AMD EPYC, Intel Xeon)."]}